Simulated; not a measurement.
{"series": "Exchange of OtBu in M(OtBu)4 with HF, in the gas", "what_changes": "the central atom, M", "about": "These values are gathered from the members' own records, and the series may have further members that aren't given here. A pair of members is compared in the methods that have both. The methods disagree on it if two put it in opposite orders, each by more than any stated margin, and it's otherwise too close to tell if one is within that margin. Signs are counted likewise. A percentage is null where the mean size is within the margin. Agreement between methods doesn't show that they're right.", "quantities": [{"quantity": "the reaction's enthalpy at 298 K, in kJ/mol", "methods_and_checks": ["Single points, in Gaussian bases, on PBE0-D3(BJ) structures, with shared vibrational and spin–orbit terms. CCSD(T) is in a triple-zeta basis, with MP2's correction to quadruple zeta. A member may never have been made. The check that follows covers only the members that are marked as within it. On 30 measured exchange enthalpies (nearly all the mean, per ligand, of replacing all of a centre's halides, methyls or hydrides with HF or water), ωB97M-V is off by a mean of 5 kJ/mol (11%), and passes the marks that were set beforehand."], "members": [{"member": "Ti(OtBu)4", "ωB97M-V": -41.1, "PBE0-D3(BJ)": -39.3, "r²SCAN-D4": -44.5, "ωB97M(2)": -37.3}, {"member": "Zr(OtBu)4", "ωB97M-V": -44.3, "PBE0-D3(BJ)": -42.8, "r²SCAN-D4": -48.3, "ωB97M(2)": -40.4}, {"member": "Hf(OtBu)4", "ωB97M-V": -43.0, "PBE0-D3(BJ)": -42.2, "r²SCAN-D4": -47.3, "ωB97M(2)": -38.0}, {"member": "Si(OtBu)4", "ωB97M-V": -30.1, "PBE0-D3(BJ)": -32.1, "r²SCAN-D4": -38.6, "ωB97M(2)": -32.3}, {"member": "Ge(OtBu)4", "ωB97M-V": -18.4, "PBE0-D3(BJ)": -21.1, "r²SCAN-D4": -27.3, "ωB97M(2)": -19.3}, {"member": "Sn(OtBu)4", "ωB97M-V": -22.2, "PBE0-D3(BJ)": -23.8, "r²SCAN-D4": -30.0, "ωB97M(2)": -22.0}], "agreement": {"margin": 4.0, "all methods": {"on_each_member's_sign": {"agree": 6, "disagree": 0}, "on_each_pair's_order": {"agree": 11, "disagree": 0, "too_close_to_tell": 4}}, "PBE0-D3(BJ) against ωB97M-V": {"on_each_member's_sign": {"agree": 6, "disagree": 0}, "on_each_pair's_order": {"agree": 11, "disagree": 0, "too_close_to_tell": 4}, "mean_difference": -0.367, "mean_absolute_difference_as_percent_of_the_mean_size": 5.2, "mean_absolute_difference_in_changes_between_members_as_percent_of_their_mean_size": 17.4}, "r²SCAN-D4 against ωB97M-V": {"on_each_member's_sign": {"agree": 6, "disagree": 0}, "on_each_pair's_order": {"agree": 11, "disagree": 0, "too_close_to_tell": 4}, "mean_difference": -6.15, "mean_absolute_difference_as_percent_of_the_mean_size": 18.5, "mean_absolute_difference_in_changes_between_members_as_percent_of_their_mean_size": 21.9}, "ωB97M(2) against ωB97M-V": {"on_each_member's_sign": {"agree": 6, "disagree": 0}, "on_each_pair's_order": {"agree": 11, "disagree": 0, "too_close_to_tell": 4}, "mean_difference": 1.63, "mean_absolute_difference_as_percent_of_the_mean_size": 8.0, "mean_absolute_difference_in_changes_between_members_as_percent_of_their_mean_size": 26.6}}}, {"quantity": "the saddle point's enthalpy over the separate reactants at 298 K, in kJ/mol", "methods_and_checks": ["Single points, in Gaussian bases, on PBE0-D3(BJ) structures, with shared vibrational and spin–orbit terms. CCSD(T) is in a triple-zeta basis, with MP2's correction to quadruple zeta. A member may never have been made. The check that follows covers only the members that are marked as within it. A check on 9 measured activation energies (of β-hydride elimination from alkyls of B, Al and Ga, and of the decay of SiH4, Si2H6 and GeH4) missed its marks, as only 5 gave a saddle in PBE0. With ωB97M-V added for such saddles, 9 of the same cases give one, and ωB97M-V is off by a mean of 10 kJ/mol (6.3%), and most on Si2H6, whose saddle lies under its products. Its changes between like molecules are 83% off, and too few are clear for a verdict. Any complex of the two reactants isn't calculated here. Where a Lewis acid meets a base such as NH3 or H2O, the barrier from their complex can be higher by 100 kJ/mol or more."], "members": [{"member": "Ti(OtBu)4", "note": "The saddle lies below the separate reactants, which first bind to each other.", "ωB97M-V": -24.7, "PBE0-D3(BJ)": -23.6, "r²SCAN-D4": -35.1, "ωB97M(2)": -22.8}, {"member": "Zr(OtBu)4", "note": "The saddle lies below the separate reactants, which first bind to each other. In enthalpy the saddle lies below the separate products, so parting those takes more than this barrier.", "ωB97M-V": -49.0, "PBE0-D3(BJ)": -47.7, "r²SCAN-D4": -57.6, "ωB97M(2)": -44.1}, {"member": "Hf(OtBu)4", "note": "The saddle lies below the separate reactants, which first bind to each other. In enthalpy the saddle lies below the separate products, so parting those takes more than this barrier.", "ωB97M-V": -49.5, "PBE0-D3(BJ)": -47.2, "r²SCAN-D4": -57.0, "ωB97M(2)": -45.0}, {"member": "Si(OtBu)4", "ωB97M-V": 74.2, "PBE0-D3(BJ)": 76.4, "r²SCAN-D4": 66.5, "ωB97M(2)": 80.5}, {"member": "Ge(OtBu)4", "ωB97M-V": 37.2, "PBE0-D3(BJ)": 37.9, "r²SCAN-D4": 24.3, "ωB97M(2)": 43.0}, {"member": "Sn(OtBu)4", "note": "The saddle lies below the separate reactants, which first bind to each other. In enthalpy the saddle lies below the separate products, so parting those takes more than this barrier.", "ωB97M-V": -24.1, "PBE0-D3(BJ)": -24.7, "r²SCAN-D4": -37.5, "ωB97M(2)": -18.7}], "agreement": {"margin": 4.0, "all methods": {"on_each_member's_sign": {"agree": 6, "disagree": 0}, "on_each_pair's_order": {"agree": 13, "disagree": 0, "too_close_to_tell": 2}}, "PBE0-D3(BJ) against ωB97M-V": {"on_each_member's_sign": {"agree": 6, "disagree": 0}, "on_each_pair's_order": {"agree": 13, "disagree": 0, "too_close_to_tell": 2}, "mean_difference": 1.17, "mean_absolute_difference_as_percent_of_the_mean_size": 3.2, "mean_absolute_difference_in_changes_between_members_as_percent_of_their_mean_size": 2.2}, "r²SCAN-D4 against ωB97M-V": {"on_each_member's_sign": {"agree": 6, "disagree": 0}, "on_each_pair's_order": {"agree": 13, "disagree": 0, "too_close_to_tell": 2}, "mean_difference": -10.1, "mean_absolute_difference_as_percent_of_the_mean_size": 23.4, "mean_absolute_difference_in_changes_between_members_as_percent_of_their_mean_size": 5.3}, "ωB97M(2) against ωB97M-V": {"on_each_member's_sign": {"agree": 6, "disagree": 0}, "on_each_pair's_order": {"agree": 13, "disagree": 0, "too_close_to_tell": 2}, "mean_difference": 4.8, "mean_absolute_difference_as_percent_of_the_mean_size": 11.1, "mean_absolute_difference_in_changes_between_members_as_percent_of_their_mean_size": 3.0}}}]}